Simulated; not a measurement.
{"formula": "Sc2WO6", "space_group": "P4_2/mnm", "property": "relaxed structure and formation energy", "method": {"name": "r²SCAN", "program": "dft", "known_error": "On oxides and halides in our tests, it missed measured formation enthalpies by 0.07 eV per atom and volumes by 1% on average. Its competing phases and elements may have used one too. Put on one zero, their energies agreed within 0.13 meV per atom in nine of ten, but about one magnetic run in fifty ended in another state."}, "notes": ["A learned potential took the relaxation's first steps, and DFT finished it. No distortion of lower symmetry was looked for, except any that an order of spins or orbitals brings, so the crystal may be unstable against one.", "The values with spin–orbit coupling rest on a further run, with no atom moved. All the others leave it out.", "The hull is built from a list of measured and predicted phases of these elements, in the same method. Most of those were relaxed by a learned potential and then loosely by DFT, which in a few left the potential's cell as it was.", "In our tests the cohesive energies of 22 transition metals missed by 0.4 eV per atom on average, and a compound carries its elements' errors in proportion.", "A label such as O1 counts that element's sites, in the structure's order.", "The formation energy is relative to hcp Sc (ferromagnetic in r²SCAN, unlike the real metal; the moments lower that metal by about 40 meV per Sc atom), bcc W and O₂ molecules.", "The gap in r²SCAN is typically 20 to 30% too narrow, by our tests.", "With spin–orbit coupling a gap in r²SCAN is usually too narrow, so it needn't be nearer the real one than the gap without."], "structure": {"cell": {"a": 4.755, "c": 9.333}, "sites": [["Sc", "4e", 0, 0, 0.3336], ["W", "2a", 0, 0, 0], ["O", "4f", 0.2875, 0.2875, 0], ["O", "8j", 0.3102, 0.3102, 0.347]], "relaxed_in": "r²SCAN", "before_relaxation": {"source": "a calculated one from the Alexandria database", "space_group": "P4_2/mnm", "cell": {"a": 4.812, "c": 9.452}, "sites": [["Sc", "4e", 0, 0, 0.3339], ["W", "2a", 0, 0, 0], ["O", "4f", 0.2894, 0.2894, 0], ["O", "8j", 0.3098, 0.3098, 0.3457]]}}, "values": {"formation_energy_eV_per_atom": -3.199, "energy_above_hull_meV_per_atom": 9, "cohesive_energy_eV_per_atom": 6.87, "band_gap_eV": 2.91, "gap_is_direct": true, "least_direct_gap_eV": 2.91, "density_g_per_cm3": 5.82, "volume_Å3_per_atom": 11.72, "magnetic_order": "none", "formation_energy_with_spin_orbit_eV_per_atom": -3.193, "band_gap_with_spin_orbit_eV": 2.81, "least_direct_gap_with_spin_orbit_eV": 2.81, "dimensions_of_bonding": 3, "is_polar": false, "nearest_neighbours_Å": {"W–O": 1.92, "Sc–O": 2.09}, "neighbours": {"Sc": "6 O (2 at 2.09 and 4 at 2.11 Å) [ScO₆ octahedron, angles 74 to 100°]", "W": "6 O (4 at 1.92 and 2 at 1.93 Å) [WO₆ octahedron, angles 84 to 96°]", "O1": "1 W at 1.93 Å and 2 Sc at 2.11 Å", "O2": "1 W at 1.92 Å and 2 Sc at 2.09 and 2.11 Å"}, "shortest_distances_of_other_pairs_Å": {"Sc–Sc": 3.11, "Sc–W": 3.11}, "lowest_mixture_of_other_formulas": [{"formula": "Sc6WO12", "space_group": "R-3", "share_of_atoms": 0.528, "formation_energy_eV_per_atom": -3.56, "structure_is_from": "Alexandria"}, {"formula": "Sc2W3O12", "space_group": "Pbcn", "share_of_atoms": 0.472, "formation_energy_eV_per_atom": -2.795, "structure_is_from": "the Materials Project"}], "energy_above_that_mixture_meV_per_atom": 0}, "notes_on_the_results": {"notes": ["Through its 6 O, Sc shares edges with 1 Sc and 1 W, and corners with 4 Sc (Sc–O–Sc 124°) and 4 W. Through its 6 O, W shares edges with 2 Sc, and corners with 8 Sc.", "The crystal lies 9 meV per atom above another structure of this formula, one built by analogy with a form of Sc₂TeO₆, in space group P321. That structure has a formation energy of −3.208 eV per atom and 11.7 Å³ per atom, and is listed with 27 atoms in its primitive cell. On its own mesh of k-points, that structure's gap is 3.5 eV in r²SCAN.", "The relaxed crystal is itself among the listed phases, one from Alexandria.", "No moments survive from a start with parallel spins.", "The band gap is direct, at Γ. The conduction bands are as low at a point near k = (0.19, 0, 0), to within 0.01 eV. Here k is in the reciprocal axes of the conventional cell."]}, "run_times": {"relaxation_and_ground_state": ["The learned potential PET-MAD, first guess at the structure, which DFT may not use (18 atoms): 12 s on 4 vCPUs (AMD EPYC).", "r²SCAN single point, 3 runs (18 atoms): from 5 s (36 k-points) to 9 s (192 k-points) on 4 vCPUs (AMD EPYC), summing to 22 s.", "r²SCAN relaxation (18 atoms, 75 k-points, 5 steps): 10 s on 4 vCPUs (AMD EPYC).", "r²SCAN single point with band energies (18 atoms, 75 k-points, bands at 58 k-points): 4 s on 16 vCPUs (Intel Xeon).", "r²SCAN single point with band energies (18 atoms, 75 k-points, bands at 10 k-points): 8 s on 4 vCPUs (AMD EPYC).", "r²SCAN+SOC single point with band energies, 2 runs (18 atoms, 36 k-points): 6 s (bands at 12 k-points) and 7 s (with a search for the band edges over many further k-points) on 16 vCPUs (AMD EPYC).", "Together these used 8.0 vCPU-minutes."]}}